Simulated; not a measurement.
{"formula": "YPt2GaGe", "space_group": "P4/nmm", "property": "plasma frequency and Fermi velocity", "method": {"name": "r²SCAN", "program": "The DFT code and BoltzTraP2 26.3.1", "known_error": "In our tests on 28 metals, its plasma frequencies missed the measured ones by 13% in the median and were mostly too high, most of all in the magnets Fe and FeSn, at 1.7 and 2.6 times the measured."}, "notes": ["BoltzTraP2 interpolated the bands from 1768 irreducible k-points. The sums over the Fermi surface are at 300 K, without spin–orbit coupling. The plasma frequency is Drude's, unscreened. All electrons are taken to have one mean free path λ, which isn't calculated. Correlations that make electrons heavier are left out."], "structure": {"origin_choice": 2, "cell": {"a": 4.186, "c": 10.444}, "sites": [["Y", "2c", 0.25, 0.25, 0.253], ["Pt", "2a", 0.75, 0.25, 0], ["Pt", "2c", 0.25, 0.25, 0.6364], ["Ga", "2b", 0.75, 0.25, 0.5], ["Ge", "2c", 0.25, 0.25, 0.8654]], "relaxed_in": "r²SCAN", "starting_structure": "a calculated one from the Open Quantum Materials Database"}, "values": {"plasma_frequency_eV": 4.79, "rms_fermi_velocity_1e5_m_per_s": 5.67, "resistivity_times_mean_free_path_1e-16_ohm_m2": 12.7, "lowest_plasma_frequency_eV": 3.55, "highest_plasma_frequency_eV": 5.3, "resistivity_times_mean_free_path_along_best_axis_1e-16_ohm_m2": 10.1, "resistivity_times_mean_free_path_along_worst_axis_1e-16_ohm_m2": 25.8}, "ground_state": {"method": "r²SCAN", "program": "dft", "energy_above_hull_meV_per_atom": 16, "magnetic_order": "none"}, "notes_on_the_results": {"notes": ["The plasma frequency is 5.30 eV in the ab plane and 3.55 along c, with a root mean square of 4.79. On their own k-mesh, these sums have 0.50 states per eV and atom at the Fermi level.", "The resistivity times λ is 10.1 × 10⁻¹⁶ Ω m² in the ab plane and 25.8 along c, with a harmonic mean of 12.7."]}, "run_times": {"this_property": ["r²SCAN single point with band energies (10 atoms, 256 k-points, bands at 50 k-points): 15 s on 4 vCPUs (AMD EPYC).", "r²SCAN single point with band energies, 9 runs (10 atoms, 256 k-points): from 9 s (bands at 126 k-points) to 23 s (bands at 884 k-points) on 16 vCPUs (AMD EPYC), summing to 2.6 min.", "BoltzTraP2, band interpolation and Boltzmann transport, 5 runs (10 atoms, 8 bands): from 4 s (50 irreducible k-points) to 22 s (1,768 irreducible k-points) on 4 vCPUs (Intel Xeon), summing to 46 s.", "Together these used 46 vCPU-minutes."]}}